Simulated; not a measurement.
{"formula": "CaGe(BO3)2", "space_group": "R-3", "property": "lattice thermal conductivity", "of": {"temperature_K": 300}, "method": {"name": "the phonons' Boltzmann equation with three-phonon, four-phonon and isotope scattering, and wave-like tunnelling between branches, on forces from r²SCAN", "program": "The DFT code, phono3py 4.13 and FourPhonon 1.3, with our own scripts for the force constants", "known_error": "In our test of r²SCAN near 300 K on 44 crystals that are bonded in three dimensions, it lay typically 13% above single crystals' measured values and 50% above polycrystals', and one in ten was off by a factor of 2."}, "notes": ["The conductivity is a mean over directions, for the perfect lattice as it is at 0 K, whether or not that survives to this temperature.", "The force constants were fitted to the forces in 142 randomly displaced supercells, with Born charges found by perturbation theory with r²SCAN.", "The strongest bonds set the cubic forces' share, which says little of a loosely held atom.", "The carriers' medians are weighted by the heat that each mode carries, and that of the free path needn't be the product of the other two. These medians follow whichever modes still carry the heat, so more scattering can raise them.", "Branches are counted from the lowest at each wavevector.", "The phonons' mesh has 1,089 wavevectors, and a listed mode's share of the heat is that of all its equivalent wavevectors together. The modes nearest Γ also stand for the longer waves that the mesh misses, so their shares, and those of the lowest frequencies, depend on the mesh.", "Tunnelling between branches is in the conductivity, and is left out of the shares of the heat and of the medians.", "The crystal is taken as perfectly ordered, and any mixing of its elements on one kind of site, as in a solid solution, would usually lower the conductivity, and greatly if their masses differ widely.", "Wavevectors q are in the reciprocal axes of the conventional cell.", "The remaining notes are on the crystal's structure and ground state.", "The gap in r²SCAN is typically 20 to 30% too narrow, by our tests."], "structure": {"cell": {"a": 4.708, "c": 15.637}, "sites": [["Ca", "3a", 0, 0, 0], ["Ge", "3b", 0, 0, 0.5], ["B", "6c", 0, 0, 0.2335], ["O", "18f", 0.0207, 0.4013, 0.9042]], "relaxed_in": "r²SCAN", "starting_structure": "a calculated one, made by putting other elements into a structure from the Materials Project or the Crystallography Open Database and relaxing it with the learned potential PET-OMat"}, "values": {"conductivity_W_per_m_K": 13, "conductivity_by_axis_W_per_m_K": {"a": 15, "b": 15, "c": 8.3}, "isotopically_pure_conductivity_W_per_m_K": 13, "conductivity_in_100_nm_grains_W_per_m_K": 8.3, "conductivity_by_axis_within_one_100_nm_grain_W_per_m_K": {"a": 10, "b": 10, "c": 4.8}, "frequency_below_which_heat_is_carried_in_100_nm_grains_cm-1": {"50%": 118, "90%": 255}, "percent_of_heat_by_the_lowest_three_branches_in_100_nm_grains": 75, "lattice_thermal_diffusivity_mm2_per_s": 5.2, "isochoric_heat_capacity_MJ_per_m3_K": 2.53, "heat_carriers": {"median_free_path_nm": 47, "median_speed_km_per_s": 4.2, "median_lifetime_ps": 9.5, "percent_of_heat_capacity_that_carries_half_the_heat": 1.1}, "frequency_below_which_heat_is_carried_cm-1": {"50%": 97, "90%": 217}, "percent_of_heat_by_frequency_cm-1": {"0 to 50": 18, "50 to 100": 34, "100 to 150": 26, "150 to 200": 10, "200 to 250": 4, "250 to 300": 3, "over 300": 4}, "percent_of_heat_by_branch": {"1": 25, "2": 31, "3": 28, "4": 4, "5": 3, "6": 2, "7 to 30": 8}, "modes_that_carry_the_most_heat": [{"branch": 3, "at": "q = (1/11, 0, 0)", "equivalent_wavevectors": 6, "frequency_cm-1": 70, "speed_km_per_s": 9.2, "lifetime_ps": 25, "percent_of_heat": 6.8}, {"branch": 2, "at": "q = (1/11, 0, 0)", "equivalent_wavevectors": 6, "frequency_cm-1": 43, "speed_km_per_s": 5.8, "lifetime_ps": 38, "percent_of_heat": 4.0}, {"branch": 3, "at": "q = (0, 0, 1/3)", "equivalent_wavevectors": 2, "frequency_cm-1": 46, "speed_km_per_s": 6.3, "lifetime_ps": 75, "percent_of_heat": 3.4}, {"branch": 1, "at": "q = (1/11, 0, 1/3)", "equivalent_wavevectors": 6, "frequency_cm-1": 43, "speed_km_per_s": 4.1, "lifetime_ps": 63, "percent_of_heat": 3.0}, {"branch": 1, "at": "q = (0, 1/11, 1/3)", "equivalent_wavevectors": 6, "frequency_cm-1": 45, "speed_km_per_s": 4.4, "lifetime_ps": 49, "percent_of_heat": 2.6}, {"branch": 2, "at": "q = (1/11, 0, 1/3)", "equivalent_wavevectors": 6, "frequency_cm-1": 43, "speed_km_per_s": 4.7, "lifetime_ps": 36, "percent_of_heat": 2.2}, {"branch": 3, "at": "q = (0, 1/11, 1/3)", "equivalent_wavevectors": 6, "frequency_cm-1": 76, "speed_km_per_s": 8.1, "lifetime_ps": 12, "percent_of_heat": 2.2}, {"branch": 3, "at": "q = (1/11, 0, 1/3)", "equivalent_wavevectors": 6, "frequency_cm-1": 82, "speed_km_per_s": 8.2, "lifetime_ps": 9.8, "percent_of_heat": 1.8}], "heat_capacity_weighted_anharmonic_linewidth_percent_of_frequency": 1.1, "cubic_forces_at_classical_thermal_displacements_percent_of_harmonic": 12, "four_phonon_percent_of_heat_carrying_phonons_scattering": 4, "tunnelling_percent_of_conductivity": 2}, "ground_state": {"method": "r²SCAN", "program": "dft", "energy_above_hull_meV_per_atom": 6, "magnetic_order": "none"}, "notes_on_the_results": {"notes": ["The conductivity would be 4% higher without four-phonon scattering, and unchanged in the relaxation-time approximation.", "Our own correction for the longest sound waves, which phono3py's mesh samples poorly, gives 13% of the conductivity.", "The grains' walls are taken to scatter every phonon. The conductivity in grains includes 0.28 W/(m K) of tunnelling, which was calculated again with the walls' scattering added to the modes' widths. The values by axis within one grain include tunnelling.", "By the fitted force constants, the lowest optical mode at Γ is 187 cm⁻¹, moving the atoms mostly perpendicular to c, with 70% of its kinetic energy on Ca and 22% on O; and the lowest mode of the waves that double the cell, at q = (0, 0, 3/2), is 90 cm⁻¹, moving the atoms mostly perpendicular to c, with 49% of its kinetic energy on O, 41% on Ge and 11% on B. A mode can be low because its atoms are heavy, so these shares needn't show which atom is held most loosely.", "A separate calculation of its harmonic spectrum, by frozen waves, found no imaginary mode at its own wavevectors."]}, "run_times": {"this_property": ["Drawing of randomly displaced supercells: 2 s on 4 vCPUs (AMD EPYC).", "r²SCAN single point, 132 runs: from 5 s (30 atoms, 12 k-points) to 24 s (50 atoms, 9 k-points) on 4 vCPUs (AMD EPYC), summing to 28 min.", "r²SCAN single point, 14 runs (50 atoms, 12 k-points): 6 to 13 s each on 16 vCPUs (AMD EPYC), summing to 2.1 min.", "r²SCAN DFPT permittivity and Born charges with their ground state (10 atoms, 100 k-points, further k-points of its own for the field's response): 8 s on 4 vCPUs (AMD EPYC 9R45).", "phono3py and FourPhonon, phonon Boltzmann transport with three-phonon scattering and randomly sampled four-phonon processes, after a fit of force constants to given forces (10 atoms, 1,089 three-phonon q-points): 4.3 min on 16 vCPUs (AMD EPYC).", "Together these used 3.6 vCPU-hours."]}}